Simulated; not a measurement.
{"subject": "A step of wet etching: the Si–O bond of Si(OH)₃–OSiH₃, attacked in water by HF₂⁻, with 6 further water molecules", "context": "The cluster is a free molecule that stands for one site of SiO₂, with no lattice to hold it. The etchant is met in buffered and dilute HF. Clusters and etchants are crossed systematically, so this needn't be a workable etch, and one step's rate isn't a film's etch rate.", "cluster_smiles": "O[Si:1](O)(O)[O:2][SiH3]", "etchant_smiles": "[F-:3].F", "numbered_atoms": "1 is the centre, 2 leaves it, and 3 or an atom like it attacks. Protons on N, O, S and halogens are free to move, so the names are of the starting forms.", "total_charge": -1, "method": {"search": "A learned potential (OrbMol-v2), with a correction for the solvent that we fitted to DFT, searched at random for the complexes, intermediates and saddles, with protons passing directly or by way of the other molecules. It kept only paths on which the named etchant breaks the named bond, though a water may bind the centre too, and which leave the cluster's other bonds whole. So an attack by another of the molecules, on another bond or on a capping group may be faster. Most of that search ran on a quicker network that we taught to copy the potential, which then refined the lowest. All structures are closed shells, so no path by way of radicals, or of the solid's own electrons and holes, was searched.", "structures_and_vibrations": "B3LYP-D4 in PySCF, in a C-PCM continuum of water with SMD's radii (but at least 2 Å for metals), then converged the lowest candidates, followed each saddle downhill to both its ends by relaxations in short steps, and gave the vibrations, by differences of its forces. Its basis is def2-SVP on H to F, and def2-TZVP on heavier atoms without the main groups' f functions, with diffuse functions on N, chalcogens and halogens. Every structure, vibration and energy here is from DFT or beyond. ", "energies": "Final energies are single points by PySCF, in the def2-TZVPD basis with density fitting, in SMD's continuum of water at 25 °C, with SMD18's radii for Br and I and at least 2 Å for each metal. Elements past Kr have def2's scalar-relativistic core potentials, and there is no other relativity, no spin–orbit coupling and no counterpoise correction. The second continuum is C-PCM, with 1.2 times the van der Waals radii (1.32 Å for H, and at least 2.4 Å for metals) and no surface tensions. The values in a vacuum are on the same structures. There most ions with two or more negative charges don't bind their last electrons, which only the basis holds in. CCSD(T) is a composite estimate of its basis limit in a vacuum, with ωB97M-V's solvation energy added: Hartree–Fock in quadruple zeta, MP2's correlation extrapolated from triple and quadruple zeta (both by PySCF), and Psi4's DLPNO-CCSD(T) less its local MP2 in triple zeta, with its normal cut-offs, but for a tight one on pairs and looser ones on triples. The bases are jun-cc-pV(n+d)Z for H, B to F and Al to Cl, cc-pwCVnZ for the d block, and aug-cc-pwCVnZ less its highest diffuse shell for the heavier p block, with core potentials from Cu on. The d block's outer cores and the heavier p block's d shells are correlated, and other cores are frozen. On 14 small reactions of ours, the local approximation was 0.014 eV (0.6% of their mean size) from canonical CCSD(T) on average, and at most 0.04 eV (3%), and bound every complex a little too weakly.", "charges_and_bond_orders": "Charges, Wiberg's bond orders (both in intrinsic atomic orbitals) and frontier levels are ωB97M-V's in SMD. Atoms are numbered by their lines in that point's own structure, and angles are in degrees.", "free_energies": "A free energy adds to each method's energy the zero-point and thermal terms of a rigid rotor and harmonic oscillator, with Grimme's free-rotor entropy for soft modes, at 1 mol/L. Each state is the lowest arrangement that was found for it, with no symmetry number or entropy of conformers, so values are for one bond. Changes of conformer and of hydrogen bonds, the moves of protons away from an intermediate's centre or within the reactants' and products' complexes, and a metal's uptake of water are all taken to be fast.", "barriers_and_rates": "The barrier is the largest rise in free energy along the path, from the separate reactants, their complex, or any intermediate that is reached before that rise's top. B3LYP-D4, with estimated thermal terms, judges which minima off the path are so reached. But where such a minimum seemed deep enough to raise the barrier, and its way in lay within about 30 kJ/mol of that top, ωB97M-V at 25 °C settles it for all methods. Every method's barrier is along the path that is lowest by ωB97M-V, which needn't be its own lowest. Rates are Eyring's, with no tunnelling or recrossing. The continuum is that of pure water at 25 °C at every temperature, which is a rough stand-in for a hot or concentrated bath, and its own entropy is counted in the energy. Bringing molecules together costs a gas's entropy here, so a barrier from the separate reactants probably grows too fast with temperature, by roughly 15 kJ/mol in 100 K, and these rates give no reliable activation energy."}, "known_errors": "These calculations missed their check against measurements, in every method. On 31 measured rates of molecules in water, ωB97M-V's barriers are 13 kJ/mol (17%) off on average, which is over a hundredfold in rate. It orders 49 of 53 clearly different pairs of molecules' rates rightly, but its differences are about as far off as the measured ones are large. Against 19 etch rates of Si, Ge and their compounds, each taken as one site's barrier, it's 27 kJ/mol (30%) off, and orders only 16 of 21 clear pairs rightly, so it doesn't predict selectivities. Its 22 activation energies are 30 kJ/mol (51%) too low on average. No molecule tested an oxidation, fluoride's attack on Si, or any bond of Si or Ge but Si–O, and nothing tested HfO₂, ZrO₂, a low-k film or any III–V compound but AlN. For Si–O bonds, ωB97M-V's barriers are 13 kJ/mol (19%) too high on average for four methylsiloxanes with H₃O⁺ and OH⁻, but 30 (30%) too low against six etch rates of silica. In our own tests, three new searches in place of the one, with an earlier and less thorough way of following them up, moved 102 barriers by 4 kJ/mol (6%) on average, 13 of them by over 10, and by at most 26. Converging and vibrating the structures again in a triple-zeta basis on every atom moved 21 smaller cases' barriers by 1.2 kJ/mol (1.4%) on average, and by at most 4. The forces leave out the grid's response. Adding it, on a finer grid, moved 34 structures' free energies by 0.3 kJ/mol on average (0.4% of a typical barrier), and by at most 3.", "separate_reactants": {"about": "The zero of every level is the cluster alone at 1 mol/L, and the etchant together with its waters at 1 mol/L, each in the continuum.", "cluster": {"centre": "Si2", "centre's_charge": 1.97, "centre's_neighbours": [{"atoms": "Si2–O5", "group": "O(Si), which leaves", "length_ang": 1.618, "bond_order": 0.72, "charge": -1.03, "hydrogen_bonds_accepted": 0}, {"atoms": "Si2–O1", "group": "OH", "length_ang": 1.633, "bond_order": 0.75, "charge": -0.91, "hydrogen_bonds_accepted": 0, "angle_from_the_leaving_atom": 112}, {"atoms": "Si2–O3", "group": "OH", "length_ang": 1.638, "bond_order": 0.75, "charge": -0.92, "hydrogen_bonds_accepted": 0, "angle_from_the_leaving_atom": 105}, {"atoms": "Si2–O4", "group": "OH", "length_ang": 1.633, "bond_order": 0.75, "charge": -0.91, "hydrogen_bonds_accepted": 0, "angle_from_the_leaving_atom": 112}], "highest_filled_eV": -11.136, "lowest_empty_eV": 0.59}, "etchant_with_its_waters": {"molecules": "HF₂⁻ + 6 H₂O", "highest_filled_eV": -11.17}}, "mechanism": "associative: the centre takes a new group, and the bond breaks afterwards", "lowest_path_found": [{"point": "the reactants' complex", "molecules": "Si₂H₆O₄ + HF₂⁻ + 6 H₂O", "free_energy_at_25_C_kJ_per_mol": {"ωB97M-V": 10.8, "PBE0-D3(BJ)": 1.0, "r²SCAN-D4": 3.2, "LC-ωPBE-D3(BJ)": 7.7, "ωB97M-V in C-PCM": 4.8}, "energy_without_thermal_terms_by_ωB97M-V_kJ_per_mol": -47.0, "centre": "Si2", "centre's_charge": 1.93, "centre's_neighbours": [{"atoms": "Si2–O5", "group": "O(Si), which leaves", "length_ang": 1.631, "bond_order": 0.71, "charge": -1.02, "hydrogen_bonds_accepted": 0}, {"atoms": "Si2–O1", "group": "OH", "length_ang": 1.637, "bond_order": 0.75, "charge": -0.92, "hydrogen_bonds_accepted": 1, "angle_from_the_leaving_atom": 108}, {"atoms": "Si2–O3", "group": "OH", "length_ang": 1.639, "bond_order": 0.74, "charge": -0.91, "hydrogen_bonds_accepted": 1, "angle_from_the_leaving_atom": 110}, {"atoms": "Si2–O4", "group": "OH", "length_ang": 1.624, "bond_order": 0.79, "charge": -0.94, "hydrogen_bonds_accepted": 0, "angle_from_the_leaving_atom": 107}], "imaginary_modes_counted_as_real_per_cm": ["21i"]}, {"point": "saddle 1", "what": "Between the two ends of its descents, Si2–F7 forms.", "unstable_mode_per_cm": "158i", "that_mode_mostly_changes": ["Si2–F7"], "free_energy_at_25_C_kJ_per_mol": {"ωB97M-V": 56.1, "PBE0-D3(BJ)": 54.6, "r²SCAN-D4": 45.8, "LC-ωPBE-D3(BJ)": 58.1, "ωB97M-V in C-PCM": 60.8}, "energy_without_thermal_terms_by_ωB97M-V_kJ_per_mol": -11.5, "centre": "Si2", "centre's_charge": 1.9, "centre's_neighbours": [{"atoms": "Si2–O5", "group": "O(Si), which leaves", "length_ang": 1.671, "bond_order": 0.63, "charge": -1.04, "hydrogen_bonds_accepted": 0}, {"atoms": "Si2–O1", "group": "OH", "length_ang": 1.648, "bond_order": 0.72, "charge": -0.9, "hydrogen_bonds_accepted": 1, "angle_from_the_leaving_atom": 99}, {"atoms": "Si2–O3", "group": "OH", "length_ang": 1.656, "bond_order": 0.73, "charge": -0.92, "hydrogen_bonds_accepted": 0, "angle_from_the_leaving_atom": 99}, {"atoms": "Si2–O4", "group": "OH", "length_ang": 1.655, "bond_order": 0.73, "charge": -0.92, "hydrogen_bonds_accepted": 0, "angle_from_the_leaving_atom": 96}, {"atoms": "Si2–F7", "group": "F", "length_ang": 2.205, "bond_order": 0.22, "charge": -0.66, "hydrogen_bonds_accepted": 2, "angle_from_the_leaving_atom": 175}]}, {"point": "intermediate 1", "what": "an adduct", "molecules": "Si₂H₆O₄F⁻ + F⁻ + H₃O⁺ + 5 H₂O", "free_energy_at_25_C_kJ_per_mol": {"ωB97M-V": 34.3, "PBE0-D3(BJ)": 31.8, "r²SCAN-D4": 24.9, "LC-ωPBE-D3(BJ)": 33.8, "ωB97M-V in C-PCM": 34.8}, "energy_without_thermal_terms_by_ωB97M-V_kJ_per_mol": -41.8, "centre": "Si2", "centre's_charge": 1.9, "centre's_neighbours": [{"atoms": "Si2–O5", "group": "O(Si), which leaves", "length_ang": 1.763, "bond_order": 0.53, "charge": -1.03, "hydrogen_bonds_accepted": 1}, {"atoms": "Si2–O1", "group": "OH", "length_ang": 1.679, "bond_order": 0.7, "charge": -0.91, "hydrogen_bonds_accepted": 0, "angle_from_the_leaving_atom": 91}, {"atoms": "Si2–O3", "group": "OH", "length_ang": 1.695, "bond_order": 0.65, "charge": -0.88, "hydrogen_bonds_accepted": 1, "angle_from_the_leaving_atom": 90}, {"atoms": "Si2–O4", "group": "OH", "length_ang": 1.686, "bond_order": 0.66, "charge": -0.87, "hydrogen_bonds_accepted": 1, "angle_from_the_leaving_atom": 92}, {"atoms": "Si2–F7", "group": "F", "length_ang": 1.722, "bond_order": 0.48, "charge": -0.66, "hydrogen_bonds_accepted": 0, "angle_from_the_leaving_atom": 178}]}, {"point": "saddle 2", "what": "Between the two ends of its descents, Si2–O5 breaks and H21 moves from F8 to O5.", "unstable_mode_per_cm": "80i", "that_mode_mostly_changes": ["F8–H21", "Si2–O5", "O5–H21"], "free_energy_at_25_C_kJ_per_mol": {"ωB97M-V": 50.0, "PBE0-D3(BJ)": 51.7, "r²SCAN-D4": 45.3, "LC-ωPBE-D3(BJ)": 53.6, "ωB97M-V in C-PCM": 46.0}, "energy_without_thermal_terms_by_ωB97M-V_kJ_per_mol": -22.1, "centre": "Si2", "centre's_charge": 1.91, "centre's_neighbours": [{"atoms": "Si2–O5", "group": "OH(Si), which leaves", "length_ang": 1.981, "bond_order": 0.35, "charge": -0.9, "hydrogen_bonds_accepted": 0}, {"atoms": "Si2–O1", "group": "OH", "length_ang": 1.661, "bond_order": 0.73, "charge": -0.9, "hydrogen_bonds_accepted": 0, "angle_from_the_leaving_atom": 88}, {"atoms": "Si2–O3", "group": "OH", "length_ang": 1.665, "bond_order": 0.7, "charge": -0.9, "hydrogen_bonds_accepted": 1, "angle_from_the_leaving_atom": 88}, {"atoms": "Si2–O4", "group": "OH", "length_ang": 1.659, "bond_order": 0.71, "charge": -0.9, "hydrogen_bonds_accepted": 1, "angle_from_the_leaving_atom": 86}, {"atoms": "Si2–F7", "group": "F", "length_ang": 1.683, "bond_order": 0.52, "charge": -0.64, "hydrogen_bonds_accepted": 0, "angle_from_the_leaving_atom": 179}], "other_changing_bonds": [{"atoms": "O5–H21", "length_ang": 1.116, "bond_order": 0.51}, {"atoms": "F8–H21", "length_ang": 1.245, "bond_order": 0.31}]}, {"point": "the products' complex", "molecules": "SiH₃O₃F + SiH₄O + F⁻ + 6 H₂O", "free_energy_at_25_C_kJ_per_mol": {"ωB97M-V": 15.8, "PBE0-D3(BJ)": 8.1, "r²SCAN-D4": 7.1, "LC-ωPBE-D3(BJ)": 18.5, "ωB97M-V in C-PCM": 11.6}, "energy_without_thermal_terms_by_ωB97M-V_kJ_per_mol": -52.3, "centre": "Si2", "centre's_charge": 1.99, "centre's_neighbours": [{"atoms": "Si2–O5", "group": "OH(Si), which leaves", "length_ang": 3.582, "bond_order": 0, "charge": -0.92, "hydrogen_bonds_accepted": 1}, {"atoms": "Si2–O1", "group": "OH", "length_ang": 1.625, "bond_order": 0.76, "charge": -0.93, "hydrogen_bonds_accepted": 1}, {"atoms": "Si2–O3", "group": "OH", "length_ang": 1.618, "bond_order": 0.79, "charge": -0.94, "hydrogen_bonds_accepted": 0}, {"atoms": "Si2–O4", "group": "OH", "length_ang": 1.625, "bond_order": 0.77, "charge": -0.93, "hydrogen_bonds_accepted": 1}, {"atoms": "Si2–F7", "group": "F", "length_ang": 1.613, "bond_order": 0.62, "charge": -0.59, "hydrogen_bonds_accepted": 0}]}], "barrier": {"at_25_C_kJ_per_mol": {"ωB97M-V": 56.1, "PBE0-D3(BJ)": 54.6, "r²SCAN-D4": 45.8, "LC-ωPBE-D3(BJ)": 58.1, "ωB97M-V in C-PCM": 60.8}, "range_over_the_methods_kJ_per_mol": 15.0, "that_range_as_percent_of_ωB97M-V's_barrier": 27, "by_ωB97M-V_it_runs": "from the separate reactants to saddle 1", "its_parts_by_ωB97M-V_kJ_per_mol": {"energy_in_a_vacuum": -37.2, "the_continuum": 25.7, "zero_point_energy": 10.9, "thermal_enthalpy": -2.8, "minus_T_times_entropy": 59.5}, "the_same_rise_by_the_structures'_B3LYP-D4_kJ_per_mol": 52.0}, "rates": [{"celsius": 25, "barrier_by_ωB97M-V_kJ_per_mol": 56.1, "log10_of_the_rate_per_second_with_1_mol_per_L_of_etchant": {"ωB97M-V": 3.0, "PBE0-D3(BJ)": 3.2, "r²SCAN-D4": 4.8, "LC-ωPBE-D3(BJ)": 2.6, "ωB97M-V in C-PCM": 2.1}, "log10_of_the_dilute_rate_constant_from_the_separate_reactants_by_ωB97M-V_L_per_mol_s": 3.0}, {"celsius": 80, "barrier_by_ωB97M-V_kJ_per_mol": 67.7, "log10_of_the_rate_per_second_with_1_mol_per_L_of_etchant": {"ωB97M-V": 2.9, "PBE0-D3(BJ)": 3.1, "r²SCAN-D4": 4.4, "LC-ωPBE-D3(BJ)": 2.6, "ωB97M-V in C-PCM": 2.2}}], "net_reaction": {"about": "That bond's reaction with the neutral reagent, between separate molecules in the continuum with no explicit water, each at 1 mol/L but for water, which is pure. Against eight measured equilibria, ωB97M-V's net reactions are 28 kJ/mol (109%) too favourable for the four in which HF replaces a borate's OH, and 6 (47%) off on average for the rest. Against the NBS tables (Wagman et al., J. Phys. Chem. Ref. Data 11, Suppl. 2, 1982), ωB97M-V in SMD hydrates a lone HF 14 kJ/mol (43%) too weakly, and a water 4 kJ/mol (16%) too strongly, which by itself makes the side with HF too high.", "smiles": "F + O[Si](O)(O)O[SiH3] >> O[SiH3] + O[Si](O)(O)F", "free_energy_at_25_C_kJ_per_mol": {"ωB97M-V": -29.5, "PBE0-D3(BJ)": -27.8, "r²SCAN-D4": -32.4, "LC-ωPBE-D3(BJ)": -26.5, "CCSD(T)": -28.0, "ωB97M-V in C-PCM": -26.4}, "energy_without_thermal_terms_by_ωB97M-V_kJ_per_mol": -22.8}, "other_saddles_or_held_points": {"about": "These are the structures' own B3LYP-D4 energies, with no thermal terms, above the reactants' complex. None is on the paths above.", "list": [{"between": ["intermediate 1", "an adduct"], "is_a_saddle": true, "energy_kJ_per_mol": 35.6, "changing_bonds_ang": ["O–H 1.26", "O–H 1.16"]}, {"between": ["the products' complex", "an adduct"], "is_a_saddle": true, "energy_kJ_per_mol": 39.0, "changing_bonds_ang": ["Si–O 2.25"]}, {"between": ["the reactants' complex", "an adduct"], "is_a_saddle": true, "energy_kJ_per_mol": 66.0, "changing_bonds_ang": ["Si–F 2.28", "O–H 1.30", "F–H 1.07"]}]}, "starts_in_the_search": 9351, "series": ["Si–OSiH₃, with OH or F on the centre, in which what changes is the number of F groups on the centre", "Si–OSiH₃, with OH or OSiH₃ on the centre, in which what changes is the number of OSiH₃ groups on the centre", "Si(OH)₂–OSiH₃, with OH or O⁻ on the centre, in which what changes is the number of O⁻ groups on the centre", "Si(OH)₃ bound to another Si through O, in which what changes is the group that leaves", "Si–OSiH₃, with OH or CH₃ on the centre, in which what changes is the number of CH₃ groups on the centre", "Si–OSiH₃, with OH or H on the centre, in which what changes is the number of H groups on the centre", "Si–OSiH₃, with OH or NH₂ on the centre, in which what changes is the number of NH₂ groups on the centre", "Si(OH)₃ bound to SiH₃ through a bridge, in which what changes is the bridge", "Si(OH)₃–OSiH₃ with each etchant"], "structures_ang": {"the separate cluster": ["O -1.291 1.929 0.038", "Si -0.788 0.436 0.470", "O 0.247 0.451 1.739", "O -2.203 -0.311 0.795", "O 0.019 -0.307 -0.720", "Si 1.414 -0.958 -1.309", "H -0.630 2.605 -0.171", "H -0.037 0.858 2.571", "H -2.192 -1.245 1.052", "H 2.207 0.100 -1.977", "H 2.203 -1.549 -0.201", "H 1.050 -2.008 -2.287"], "the reactants' complex": ["O -0.886 1.013 0.743", "Si -0.715 -0.494 1.357", "O 0.719 -1.146 0.908", "O -1.909 -1.494 0.893", "O -0.803 -0.378 2.981", "Si 0.011 0.004 4.360", "F 2.928 1.223 -1.307", "F 3.345 -0.765 -2.399", "O -0.717 -0.582 -2.879", "O 0.280 1.621 -1.523", "O -3.053 -0.850 -1.433", "O 2.853 0.401 1.205", "O 1.092 -2.163 -1.658", "O -3.408 1.660 -0.263", "H -0.400 1.246 -0.111", "H 1.537 -0.586 1.052", "H -2.347 -1.319 0.011", "H 0.885 -1.126 4.758", "H -0.985 0.263 5.424", "H 0.844 1.213 4.144", "H 3.168 0.156 -1.907", "H -0.675 -0.689 -3.841", "H -3.307 2.443 -0.824", "H -0.044 0.901 -2.112", "H 1.257 1.493 -1.467", "H -3.277 0.070 -1.166", "H -2.272 -0.758 -2.030", "H 2.654 1.146 1.792", "H 2.920 0.792 0.297", "H 0.958 -1.859 -0.731", "H 1.934 -1.743 -1.933", "H -0.061 -1.229 -2.500", "H -2.528 1.537 0.163"], "saddle 1": ["O -0.037 -1.384 -0.113", "Si -1.108 -1.241 -1.358", "O -0.471 -1.177 -2.885", "O -2.559 -0.519 -1.025", "O -1.692 -2.807 -1.390", "Si -1.179 -4.310 -1.769", "F -0.503 0.878 -1.417", "F 2.259 -0.223 0.409", "O -1.032 -1.526 2.422", "O 1.936 1.378 2.152", "O -0.525 1.141 2.829", "O -1.044 2.561 0.546", "O 1.714 3.447 0.535", "O 2.004 1.671 -1.479", "H 0.772 -0.820 -0.010", "H -0.103 -0.305 -3.091", "H -2.485 0.445 -0.985", "H -2.045 -5.294 -1.075", "H 0.230 -4.525 -1.346", "H -1.269 -4.548 -3.233", "H 2.098 0.622 1.386", "H -1.972 -1.752 2.360", "H -0.701 -1.554 1.490", "H 1.922 2.248 1.645", "H 0.970 1.250 2.492", "H -0.858 1.613 2.023", "H -0.779 0.192 2.710", "H -0.869 1.923 -0.193", "H -0.224 3.089 0.592", "H 1.892 2.918 -0.292", "H 2.313 4.209 0.514", "H 2.301 0.961 -0.865", "H 1.045 1.441 -1.579"], "intermediate 1": ["O -2.532 1.923 -1.280", "Si -1.206 0.981 -0.864", "O 0.292 1.211 -1.625", "O -1.400 -0.269 0.251", "O -0.758 2.132 0.396", "Si -1.581 3.314 1.169", "F -1.582 -0.151 -2.106", "F 0.841 -2.580 1.840", "O 1.598 1.469 1.756", "O -0.329 -0.323 2.814", "O 0.516 -3.158 -2.158", "O 1.926 -0.868 -2.045", "O 2.596 -0.891 0.687", "O -0.756 -2.728 0.072", "H -3.062 1.552 -1.999", "H 0.830 1.880 -1.177", "H -1.110 -0.100 1.178", "H -0.751 3.760 2.319", "H -2.887 2.841 1.698", "H -1.828 4.495 0.300", "H -0.013 -2.719 0.865", "H 1.978 0.678 1.303", "H 0.832 1.743 1.203", "H 0.372 0.345 2.649", "H 0.099 -1.175 2.563", "H 1.047 -2.322 -2.234", "H -0.076 -3.161 -2.927", "H 2.588 -0.642 -2.715", "H 1.318 -0.083 -1.978", "H 2.417 -0.933 -0.278", "H 1.982 -1.547 1.094", "H -1.075 -1.754 0.038", "H -0.287 -2.920 -0.808"], "saddle 2": ["O 0.190 3.167 -1.879", "Si -0.252 1.733 -1.165", "O -0.353 0.330 -2.055", "O -0.396 1.625 0.484", "O 1.674 1.357 -0.893", "Si 2.839 2.156 0.001", "F -1.881 2.067 -1.420", "F 2.090 -0.770 -1.813", "O -2.446 -1.155 -1.078", "O -2.760 0.454 1.251", "O -1.329 -1.380 2.804", "O 1.049 -0.113 2.085", "O 1.561 -2.239 0.383", "O -1.143 -2.968 0.486", "H 1.121 3.275 -2.112", "H 0.444 -0.238 -2.115", "H -1.306 1.377 0.787", "H 3.888 1.173 0.351", "H 3.421 3.242 -0.826", "H 2.232 2.744 1.212", "H 1.957 0.362 -1.310", "H -3.098 -1.391 -1.755", "H -1.736 -0.649 -1.545", "H -2.829 -0.081 0.431", "H -2.334 -0.167 1.890", "H -1.323 -2.058 2.094", "H -0.465 -0.920 2.679", "H 0.592 0.530 1.496", "H 1.312 -0.850 1.484", "H 1.744 -1.777 -0.467", "H 0.629 -2.546 0.326", "H -1.667 -2.409 -0.141", "H -1.427 -3.881 0.331"], "the products' complex": ["O -0.791 0.267 -1.972", "Si -0.922 1.786 -1.407", "O 0.327 2.744 -1.782", "O -1.207 1.844 0.191", "O 2.644 1.457 -1.487", "Si 3.730 1.671 -0.258", "F -2.204 2.414 -2.158", "F 1.507 -0.720 -1.987", "O -2.520 -1.572 -0.880", "O -3.035 0.228 1.197", "O -1.285 -0.969 2.975", "O 0.760 0.638 1.922", "O 1.499 -1.599 0.513", "O -0.951 -2.886 0.940", "H 0.133 -0.168 -2.001", "H 1.243 2.365 -1.682", "H -1.935 1.264 0.578", "H 5.039 2.098 -0.816", "H 3.230 2.738 0.643", "H 3.912 0.411 0.501", "H 2.271 0.535 -1.696", "H -3.103 -1.977 -1.538", "H -1.920 -0.965 -1.377", "H -3.042 -0.453 0.488", "H -2.500 -0.187 1.918", "H -0.536 -0.377 2.730", "H -1.170 -1.744 2.382", "H 0.170 1.133 1.319", "H 1.083 -0.127 1.381", "H 1.510 -1.331 -0.439", "H 0.679 -2.128 0.624", "H -1.556 -2.540 0.238", "H -1.060 -3.849 0.939"]}, "run_times": ["search by a learned potential (OrbMol-v2) plus a model of solvation (33 atoms): 1,082 s on 32 vCPUs (AMD EPYC).", "convergence of saddles, with the descents to their ends, by B3LYP-D4 in C-PCM water, in PySCF, 6 runs (33 atoms): 810 to 4,063 s each on 16 vCPUs (AMD EPYC).", "relaxation of the lowest candidates by B3LYP-D4 in C-PCM water, in PySCF, 3 runs (33 atoms): 486 to 777 s each on 16 vCPUs (AMD EPYC, Intel Xeon).", "vibrations by B3LYP-D4 in C-PCM water, in PySCF, 5 runs (33 atoms): 798 to 2,636 s each on 32 vCPUs (AMD EPYC).", "def2-TZVPD single points in PySCF, in four functionals in SMD water, and in ωB97M-V also in C-PCM and a vacuum, 6 runs (33 atoms): 766 to 1,063 s each on 8 vCPUs (AMD EPYC, Intel Xeon).", "search by a learned potential (OrbMol-v2) plus a model of solvation, 2 runs (12 to 21 atoms): 74 to 1,103 s each on 16 vCPUs (AMD EPYC).", "relaxation of the lowest candidates by B3LYP-D4 in C-PCM water, in PySCF, 5 runs (2 to 21 atoms): 12 to 281 s each on 4 vCPUs (AMD EPYC).", "vibrations by B3LYP-D4 in C-PCM water, in PySCF, 4 runs (2 to 12 atoms): 7 to 177 s each on 4 vCPUs (AMD EPYC).", "vibrations by B3LYP-D4 in C-PCM water, in PySCF (21 atoms): 340 s on 16 vCPUs (AMD EPYC).", "search by a learned potential (OrbMol-v2) plus a model of solvation, 3 runs (2 to 8 atoms): 11 to 142 s each on 4 vCPUs (AMD EPYC).", "def2-TZVPD single points in PySCF, in four functionals in SMD water, and in ωB97M-V also in C-PCM and a vacuum, 5 runs (2 to 21 atoms): 11 to 374 s each on 4 vCPUs (AMD EPYC)."]}